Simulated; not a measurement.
{"formula": "K3Cu3Th2S7", "space_group": "Cmcm", "property": "relaxed structure and ground state", "method": {"name": "optB88-vdW", "program": "VASP 6.6.1", "in_general": "The crystal is relaxed with density functional theory in VASP, a plane-wave PAW code, using optB88-vdW, a nonlocal van der Waals functional, with spin. DFT starts from a learned potential's guess (PET-MAD or PET-OMat) where that lies near the starting structure, and from the starting structure too where the guess goes far. A few collinear magnetic orders are tried wherever a moment survives, and the relaxation keeps the starting symmetry unless such an order lowers it. All this is at 0 K, for perfectly ordered crystals, without zero-point energy, spin–orbit coupling or a Hubbard U. VASP gives the energies, forces and stresses, and our own optimiser moves the atoms and the cell, with the stress corrected for the finite cutoff.", "caveats": ["Its structure was published in Pbcn, which lies within 0.1 Å of Cmcm, the group used here."]}, "notes": ["Thorium has no stable isotope, so this crystal is radioactive."], "values": {"volume_Å3_per_atom": 23.44, "density_g_per_cm3": 4.71, "formation_energy_eV_per_atom": -1.457, "band_gap_eV": 1.45, "least_direct_gap_eV": 1.45, "magnetic_order": "none"}, "structure": {"cell": {"a": 4.061, "b": 14.009, "c": 24.722}, "sites": [["K", "4c", 0, 0.068, 0.25], ["K", "8f", 0, 0.4544, 0.5615], ["Cu", "4c", 0, 0.3411, 0.25], ["Cu", "8f", 0, 0.2628, 0.0377], ["Th", "8f", 0, 0.1904, 0.642], ["S", "4c", 0, 0.7462, 0.25], ["S", "8f", 0, 0.1392, 0.5323], ["S", "8f", 0, 0.1791, 0.1206], ["S", "8f", 0, 0.4372, 0.1725]], "relaxed_in": "optB88-vdW", "starting_structure": "a calculated one from the Materials Project", "before_relaxation": {"space_group": "Cmcm", "cell": {"a": 4.068, "b": 14.262, "c": 24.76}, "sites": [["K", "4c", 0, 0.0692, 0.25], ["K", "8f", 0, 0.4539, 0.5622], ["Cu", "4c", 0, 0.3406, 0.25], ["Cu", "8f", 0, 0.2633, 0.0376], ["Th", "8f", 0, 0.1908, 0.6419], ["S", "4c", 0, 0.7488, 0.25], ["S", "8f", 0, 0.1426, 0.5326], ["S", "8f", 0, 0.1825, 0.12], ["S", "8f", 0, 0.4334, 0.1726]]}}, "measured": ["Measured at an unlisted temperature, in space group Pbcn: a = 4.051 Å, b = 14.023 Å and c = 24.633 Å (Selby et al., Inorganic Chemistry, 2005; COD 4309517). The relaxed volume is 0.5% larger. The relaxed crystal is more symmetric than the measured one: its cell's shape differs by strains of up to 0.3%, and its atoms are displaced by up to 0.05 Å. The measured crystal has twice as many atoms in its primitive cell."], "notes_on_the_results": {"notes": ["Relaxed K₃Cu₃Th₂S₇: space group Cmcm, 30 atoms in the primitive cell, 23.44 Å³ per atom, 4.71 g/cm³", "Neighbours: K1 has 8 S (2 at 3.22, 4 at 3.34 and 2 at 3.56 Å). K2 has 7 S at 3.12 to 3.37 Å and 1 K at 3.30 Å. Cu1 has 4 S (2 at 2.34 and 2 at 2.43 Å) and 4 Th at 3.38 Å [CuS₄ tetrahedron]. Cu2 has 4 S (1 at 2.36 and 3 at 2.45 Å), 2 Cu at 2.78 Å and 2 Th at 3.35 Å [CuS₄ tetrahedron, angles 105 to 112°]. Th has 6 S (2 at 2.78, 1 at 2.80 and 3 at 2.81 Å) and 4 Cu (2 at 3.35 and 2 at 3.38 Å) [ThS₆ octahedron, angles 87 to 96°]. S1 has 2 Cu at 2.43 Å (114° apart), 2 Th at 2.81 Å and 2 K at 3.22 Å. S2 has 3 Cu at 2.45 Å, 1 Th at 2.80 Å and 4 K (2 at 3.35 and 2 at 3.37 Å). S3 has 1 Cu at 2.36 Å, 2 Th at 2.78 Å and 3 K (2 at 3.12 and 1 at 3.56 Å). S4 has 1 Cu at 2.34 Å, 2 Th at 2.81 Å and 3 K (1 at 3.14 and 2 at 3.34 Å). The shortest K–Cu distance is 3.64 Å.", "Formation energy: −1.457 eV per atom, from bcc K (space group Im-3m), fcc Cu (space group Fm-3m), fcc Th (space group Fm-3m) and orthorhombic S₈ (space group Fddd).", "Magnetism: no moments survive from a start with parallel spins.", "Band gap (optB88-vdW): 1.45 eV, direct, at the zone-boundary point k = (0, 1, 0). Here k is in the reciprocal axes of the conventional cell."]}, "run_times": {"this_calculation": ["The learned potential PET-MAD, first guess at the structure, which DFT may not use (30 atoms): 20 s on 4 vCPUs (AMD EPYC).", "VASP, optB88-vdW single point, 2 runs (30 atoms): 6.3 min (12 k-points, spin-polarised, light settings) and 23 min (40 k-points) on 32 vCPUs (AMD EPYC).", "The learned potential PET-OMat, finite-difference Hessian to precondition DFT's relaxation (30 atoms): 10 s on 4 vCPUs (Intel Xeon).", "VASP, optB88-vdW relaxation (30 atoms, 12 k-points, 5 steps): 14 min on 32 vCPUs (AMD EPYC).", "VASP, optB88-vdW single point with band energies (30 atoms, 20 k-points, bands at 59 k-points): 14 min on 32 vCPUs (AMD EPYC).", "Together these used 31 vCPU-hours."]}}